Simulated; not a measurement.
{"formula": "TbPO4", "space_group": "I4_1/amd", "property": "how the gap and the moments change with volume and pressure", "method": {"name": "a calculation under pressure, starting from the crystal as relaxed in r²SCAN+D4", "program": "our DFT code", "run_in": "r²SCAN+D4", "as_run": ["Our DFT code calculated the response to pressure, in r²SCAN+D4."], "in_general": "The crystal is held at 2% less and more volume, or 1% if its gap is narrow, with its shape and atoms relaxed, in the ground state's own method and magnetic order. The gap is that method's own, and not a hybrid's. No slope counts where the two sides differ widely, as when another band edge or spin state takes over. Our DFT code or VASP gives each cell's forces, stress, moments and levels. Our DFT code relaxes the atoms, and our own scripts do so for VASP, whose stress they correct for its cutoff. They also choose the cells and take differences.", "caveats": ["Our PAW files hold the 4f electrons of Tb in the core, as those of a trivalent ion, so its 4f moments and levels are left out unless a method treats that shell by name."]}, "notes": ["Our DFT code calculated the response to pressure, in r²SCAN+D4.", "These calculations were built for searches that have targets. A number that is said to meet or count for no target, or not to be judged, is one that we don't rely on."], "caution": "Some of these results are doubtful; see the notes after them.", "structure": {"origin_choice": 2, "cell": {"a": 6.904, "c": 6.035}, "sites": [["Tb", "4a", 0, 0.75, 0.125], ["P", "4b", 0, 0.25, 0.375], ["O", "16h", 0, 0.0753, 0.2164]], "relaxed_in": "r²SCAN+D4", "starting_structure": "a measured one from the Crystallography Open Database"}, "values": {"gap's_slope_with_the_logarithm_of_the_volume_in_eV": -4.66, "gap's_slope_with_pressure_in_meV_per_GPa": 30.3, "least_direct_gap's_slope_with_the_logarithm_of_the_volume_in_eV": null, "growth_of_the_moments_for_1%_more_volume_in_%": null, "bulk_modulus_under_hydrostatic_pressure_in_GPa": 154}, "notes_on_the_results": {"notes": ["Under pressure: with 2% less and more volume (steps of 0.02 in ln V), and the shape and atoms relaxed, the pressure changes by +3.27 and −2.90 GPa, which is a bulk modulus of 154 GPa. Each 1% of volume changes a by 0.41% and c by 0.17%.", "The r²SCAN+D4 gap changes by +92 meV when squeezed and by −94 meV when stretched, so dE/d ln V is −4.66 eV and dE/dP is 30.3 meV per GPa.", "The least direct gap changes by +137 meV when squeezed and by −156 meV when stretched. Those make no single slope. The squeezed side alone gives a dE/d ln V of −6.87 eV and the stretched side −7.82, and neither counts for a target."]}, "run_times": {"this_calculation": ["Our DFT code, r²SCAN+D4 relaxation in a fixed cell, 5 runs (12 atoms, 256 k-points): from 5 s (3 steps) to 19 s (5 steps) on 16 vCPUs (AMD EPYC), summing to 54 s.", "Our DFT code, r²SCAN+D4 single point with band energies, 3 runs (12 atoms, 4×4×4 k-mesh, bands at 40 k-points): 9 to 11 s each on 4 vCPUs (AMD EPYC), summing to 30 s.", "Together these used 16 vCPU-minutes."]}}